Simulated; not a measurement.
{"formula": "Rb3SrCd2Br9", "space_group": "P-3m1", "property": "spin–orbit splittings at the band edges", "method": {"name": "r²SCAN with spin–orbit coupling", "program": "dft", "known_error": "In our tests on 11 semiconductors with no atom heavier than tellurium, r²SCAN's split-off energies were typically 5% under the measured ones (in Carrier and Wei, arXiv:cond-mat/0403409), while its gaps are usually too narrow, and its spin splittings have had only one test against measurement (Sakano et al., arXiv:1205.3005)."}, "notes": ["The bands, and so the gap, were made self-consistent with spin–orbit coupling, with no atom moved.", "The crystal has an inversion, which with time reversal keeps every level twofold, so no band's spins are split.", "The remaining notes are on the crystal's structure and ground state.", "The gap of a halide in r²SCAN+rVV10 is typically 25 to 35% too narrow, by our tests."], "values": {"r²SCAN_gap_without_the_coupling_eV": 2.84, "r²SCAN_gap_with_the_coupling_eV": 2.72, "valence_top_at": "A", "conduction_bottom_at": "Γ", "valence_spin_splitting_meV": 0, "valence_spin_splitting_coefficient_α_eV_Å": 0, "conduction_spin_splitting_meV": 0, "conduction_spin_splitting_coefficient_α_eV_Å": 0}, "structure": {"cell": {"a": 7.864, "c": 9.868}, "sites": [["Rb", "1a", 0, 0, 0], ["Rb", "2d", "1/3", "2/3", 0.3], ["Sr", "1b", 0, 0, 0.5], ["Cd", "2d", "1/3", "2/3", 0.8401], ["Br", "3e", 0.5, 0, 0], ["Br", "6i", 0.1703, 0.8297, 0.6827]], "relaxed_in": "r²SCAN+rVV10", "starting_structure": "a calculated one from the Alexandria database"}, "ground_state": {"method": "r²SCAN+rVV10", "program": "dft", "energy_above_hull_meV_per_atom": 68, "magnetic_order": "none"}, "notes_on_the_results": {"notes": ["Without the coupling, the valence edge at A has three levels within 2.8 meV. With it, the second pair of levels there lies 22 meV lower than the first, and the third 211 meV lower. The closest fit to one threefold level has a split-off energy of 200 meV. That doesn't count as a value, since without the coupling another level lies only 227 meV beyond them, and may be among those pairs.", "Without the coupling, the conduction edge isn't a threefold level that lies clear of the other bands, so it gets no split-off energy."]}, "run_times": {"this_property": ["r²SCAN single point, 2 runs (15 atoms): 11 s (18 k-points) and 22 s (100 k-points) on 4 vCPUs (Intel Xeon).", "r²SCAN single point with band energies (15 atoms, 18 k-points, bands at 44 k-points): 10 s on 16 vCPUs (Intel Xeon).", "r²SCAN single point with band energies (15 atoms, 18 k-points, bands at 20 k-points): 22 s on 4 vCPUs (Intel Xeon).", "r²SCAN+SOC single point with band energies (15 atoms, 18 k-points, with a search for the band edges over many further k-points): 25 s on 16 vCPUs (Intel Xeon).", "Together these used 13 vCPU-minutes."]}}